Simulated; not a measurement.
{"formula": "Eu3Bi2S4F4", "space_group": "I4/mmm", "property": "electric field gradients and quadrupole couplings", "method": {"name": "r²SCAN+rVV10", "program": "dft", "known_error": "In our tests on 74 crystals, none a known magnet or with a U, 83 quadrupole couplings lay typically 10% from the measured ones, but small ones can be far off, and in four salts with nearly degenerate d orbitals Fe's Mössbauer splittings were mostly 1.6 to 3 times too large."}, "notes": ["The gradients are for atoms at rest. Vzz is the tensor's principal value of largest size. A coupling is the size of eQVzz/h, for the isotope's tabulated quadrupole moment Q (Stone, IAEA, INDC(NDS)-0833, 2021, and for Bi arXiv:2503.19488). A site's number counts its element's sites in the structure's order. The gradients are calculated with harder PAW data than usual, which can change the gradients at elements other than Bi by about a tenth.", "Spin–orbit coupling is left out, which can move the gradients at and beside Eu and Bi. In our tests it moved some heavy elements' by next to nothing, and Bi's in Bi₂Se₃ by over half.", "We haven't compared a gradient at Eu with measurement, so the known error doesn't cover it.", "The gradients are those of the magnetic state, whose order, uneven filling of the orbitals or slight distortion can give a site a gradient or an asymmetry that the structure's symmetry forbids. Where it makes a site's atoms differ, the largest is given. An NQR line leaves out the hyperfine field of that order, which would split it.", "The remaining notes are on the crystal's structure and ground state.", "r²SCAN puts Eu's filled 4f levels too high, which narrows the gap of a compound of divalent Eu or closes it, and its volume can be 5% too small."], "caution": "Some of these results are doubtful; see the notes after them.", "values": {"sites": {"Eu1": {"Vzz_1e21_V_per_m2": 1.32, "asymmetry": 0.0, "isotope": "151Eu", "quadrupole_coupling_size_MHz": 28.8, "highest_NQR_line_MHz": 8.63}, "Eu2": {"Vzz_1e21_V_per_m2": 10.0, "asymmetry": 0.0, "isotope": "151Eu", "quadrupole_coupling_size_MHz": 218, "highest_NQR_line_MHz": 65.5}, "Bi": {"Vzz_1e21_V_per_m2": -5.93, "asymmetry": 0.0, "Vzz_axis": "along c (towards a neighbouring S)", "isotope": "209Bi", "quadrupole_coupling_size_MHz": 60.5, "highest_NQR_line_MHz": 10.1}, "S1": {"Vzz_1e21_V_per_m2": 8.86, "asymmetry": 0.0, "isotope": "33S", "quadrupole_coupling_size_MHz": 14.9, "highest_NQR_line_MHz": 7.43}, "S2": {"Vzz_1e21_V_per_m2": -9.72, "asymmetry": 0.0, "isotope": "33S", "quadrupole_coupling_size_MHz": 16.3, "highest_NQR_line_MHz": 8.15}, "F": {"Vzz_1e21_V_per_m2": 0.89, "asymmetry": 0.6}}}, "structure": {"cell": {"a": 4.044, "c": 32.041}, "sites": [["Eu", "2a", 0, 0, 0], ["Eu", "4e", 0, 0, 0.4076], ["Bi", "4e", 0, 0, 0.1994], ["S", "4e", 0, 0, 0.1194], ["S", "4e", 0, 0, 0.3005], ["F", "8g", 0, 0.5, 0.0427]], "relaxed_in": "r²SCAN+rVV10", "starting_structure": "a calculated one from the Open Quantum Materials Database"}, "ground_state": {"method": "r²SCAN+rVV10", "program": "dft", "energy_above_hull_meV_per_atom": 16, "magnetic_order": "ferromagnetic", "kind_of_order_is_decided_in_this_method": false}, "notes_on_the_results": {"notes": ["At Bi, a coarser mesh of k-points changes the gradient by 7%.", "By Löwdin's projections, Bi's p orbital along the axis of Vzz holds 0.76 electrons, and the two across it 0.78 each on average. These counts move charge from anions to cations, so they compare only between sites with like neighbours, and to about 0.03 electron. In our tests an imbalance of under 0.2 electron followed the gradient poorly.", "At Eu1, Eu2, S1, S2 and F, a coarser mesh of k-points may change the gradient by up to a quarter, or by 0.04 × 10²¹ V/m² where it is small.", "The remaining notes are on the crystal's structure and ground state.", "The magnetic order is undecided, since the lowest states are too close to rank with confidence.", "r²SCAN+rVV10 can choose the wrong magnetic order in a metal."]}, "run_times": {"this_property": ["r²SCAN+rVV10 single point with electric field gradients, 2 runs (13 atoms, spin-polarised, 800 eV cutoff): 3.1 min (324 k-points) and 5.4 min (784 k-points) on 16 vCPUs (AMD EPYC).", "r²SCAN+rVV10 single point (13 atoms, 324 k-points, spin-polarised): 64 s on 16 vCPUs (AMD EPYC).", "Together these used 2.5 vCPU-hours."]}}